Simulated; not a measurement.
{"formula": "Ba2SiO4", "space_group": "Pnma", "property": "point defect", "of": {"defect": "Ba vacancy", "site": ["Ba", "4c", 0.3389, 0.25, 0.9155]}, "method": {"name": "r²SCAN supercell at one k-point, searched from several starting structures in PBEsol, corrected for its size, and set against HSE06's band edges", "program": "VASP 6.6.1, with our DFT code for the band edges and the permittivity, and pydefect 0.10.1 for the correction", "known_error": "This sort of defect wasn't checked systematically, but donors' levels deeper than 0.1 eV were 0.4 eV from measured ones on average, and anion vacancies' 0.6 eV; formation energies were 0.5 eV off for Schottky and Frenkel pairs, nearly all in halides, and a like calculation of neutral oxygen vacancies was 0.8 eV off."}, "notes": ["An element's sites are numbered in the order in which the structure lists them.", "The remaining notes are on the crystal's structure and ground state.", "The gap in r²SCAN is typically 20 to 30% too narrow, by our tests."], "caution": "Some of these results are doubtful; see the notes after them.", "structure": {"cell": {"a": 7.521, "b": 5.802, "c": 10.257}, "sites": [["Ba", "4c", 0.0086, 0.25, 0.1943], ["Ba", "4c", 0.3389, 0.25, 0.9155], ["Si", "4c", 0.272, 0.25, 0.5794], ["O", "4c", 0.1941, 0.25, 0.4291], ["O", "4c", 0.4885, 0.25, 0.584], ["O", "8d", 0.1929, 0.0189, 0.6498]], "relaxed_in": "r²SCAN", "starting_structure": "a calculated one from the Materials Project"}, "values": {"stable_charges": null, "transition_levels": null, "formation_energy_with_fermi_level_at_valence_band_top_eV": null, "formation_energy_with_fermi_level_in_mid_gap_eV": null}, "ground_state": {"method": "r²SCAN", "program": "our DFT code", "energy_above_hull_meV_per_atom": 0, "magnetic_order": "none"}, "notes_on_the_results": {"notes": ["Charges from +2 to −2 were calculated, in a supercell of 56 atoms whose images lie 9.5 Å apart. There, at one mean-value k-point, away from Γ, VASP relaxed 79 defect structures with PBEsol, and then, with r²SCAN, the best at each charge that the defect held. A relaxation stops, often at its first step in the second functional, once it is predicted to gain under 4 meV more in the first or 8 meV in the second, and that gain is counted. One that runs out of steps may have up to 50 meV left. The size correction (after Kumagai and Oba) uses a static permittivity of 12.5 to 18.2 by axis. Each of two sites of Ba had its own search through the charges. The numbers here are for the site Ba2, on which the defect costs least in PBEsol at a charge of −2.", "The band edges are HSE06's, by our DFT code, 6.4 eV apart. Aligned by the mean electrostatic potential, HSE06's valence-band top lies 0.78 eV below r²SCAN's, and its conduction-band bottom 0.29 eV above r²SCAN's, whose gap is 5.35 eV with the supercell's settings. Unless it is said below, a deep level stays put while those edges move, so its depth changes by that edge's shift.", "The defect's levels aren't settled, since at a charge of +2 the whole cell rearranged. Started from the same rearrangement, the perfect supercell gains nothing that matters in PBEsol, so the rearrangement is the defect's own, and reaches too far for this cell.", "The study goes on without counting those runs of the defect, so none of the numbers below is settled. As the Fermi level rises through the gap, the defect's charge goes from 0 to −1, then −2. (0/−1) isn't settled: at a charge of 0, a further hole may well be held like the one before it, but this method can't show by how much. (−1/−2) lies 1.49 eV above the valence-band top and 4.93 eV below the conduction-band bottom: its hole traps itself on a pair of O that were 2.61 Å apart. That comes from the closed shell's own orbital, counted from the band edge, which avoids the self-interaction that spreads such a carrier. This level moves with that edge, so HSE06's shift is no part of its depth. It isn't known whether the defect can turn positive.", "At a charge of −2, its 8 nearest O (at first 2.64 to 3.11 Å away) move by up to 0.2 Å outwards. At a charge of −1 the defect has the trapped hole. It is shared by two O, which close from 2.61 to 2.34 Å and hold 52% and 37% of its orbital.", "Formation energy, not settled: −0.90 eV with the Fermi level in mid-gap (3.88 eV or less at the valence-band top and −7.32 eV at the conduction-band bottom), under the conditions of growth that favour the defect most, with a chemical potential, counted from the element at 0 K, of −5.53 eV for Ba, in equilibrium with O₂ gas at 1000 K and 1 bar and solid BaSiO₃ from the Materials Project. Under the conditions that favour it least, it costs 5.32 eV more. Where the energy is below zero, the defect would form until it had moved the Fermi level.", "At a charge of −1 the defect can capture an electron from the conduction-band bottom, which frees 4.93 eV. Its luminescence isn't settled, since its levels aren't, so these numbers are only for information. The atoms then move, by 3.7 amu^½ Å in mass-weighted distance, and give 1.24 eV to phonons, so the emission peaks at 3.69 eV. Of that relaxation, 0.38 eV is the correction for the cell's size, mostly for the ions' polarisation beyond it. The motion and its forces are only those within the cell. By the forces that set off that motion, the phonons' mean energy is 62 meV, and so the Huang–Rhys factor is 20. That makes the band 0.65 eV wide at half its height in the cold, and 0.72 eV at 300 K. The two states' parabolas cross 2.7 eV up, which is the classical barrier to capture without light. Any error in HSE06's gap passes into these energies.", "At a charge of +2 at least one starting structure didn't settle, or rearranged the whole cell, and is left out. At a charge of 0 or above, the vacancy's holes can bond the anions around it in many ways. So further starting structures brought those anions together, or moved one towards the empty site. The most promising new structures, if any, were also relaxed in r²SCAN, and count where it finds them clearly lower. A still lower one isn't ruled out.", "The levels on the other site are only for information, and are from r²SCAN's energies, counted from HSE06's valence-band top. On Ba1 it costs 0.78 eV more in mid-gap, and has (0/−1) unsettled at 0.39 eV; (−1/−2) at 1.62 eV.", "These further numbers aren't settled. By r²SCAN's own states, at +2, 0 and −2, without the trapped one, (0/−2) lies 0.35 eV above the valence-band top."]}, "run_times": {"this_property": ["Our DFT code, r²SCAN single point (28 atoms, 24 k-points): 45 s on 4 vCPUs (AMD EPYC 7571).", "Our DFT code, HSE06 single point with band energies (28 atoms, 18 k-points, bands at 7 k-points): 2.0 min on 16 vCPUs (AMD EPYC 9R45).", "Our DFT code, r²SCAN single point with band energies (28 atoms, 54 k-points, bands at 4 k-points): 20 s on 4 vCPUs (Intel Xeon 6975P-C).", "Our DFT code, r²SCAN DFPT Γ-point phonons, permittivity and Born charges with their ground state (28 atoms, 24 k-points, further k-points of its own for the field's response): 4.1 min on 4 vCPUs (Intel Xeon 6975P-C).", "pydefect, finite-size charge corrections, 70 runs: 2 to 6 s each on 4 vCPUs, summing to 3.5 min.", "Its runs, timed or not, include those on the perfect crystal, and any on an element, but not those behind its hull of competing phases."]}}